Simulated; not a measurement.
{"formula": "La4Cu6MnS10", "space_group": "P-1", "property": "surface energy and band edges", "of": {"face": "(1 -1 3)", "termination": "2 S, with La at 0.13 Å beneath it as cut"}, "method": {"name": "r²SCAN on a slab, with HSE06 for the band edges that are marked so", "program": "dft", "known_error": "Magnets with a gap are untested, and on ten faces of other crystals ionisation energies were on average 0.8 eV too low in r²SCAN and 0.4 eV off in HSE06, and up to 1.7 and 1.1 too low."}, "notes": ["The slab was started in the crystal's magnetic order, and no other was tried at the face.", "The band edges are the crystal's own, and leave out the face's states in the gap.", "The moments are sizes, for each element's outermost atoms, however deep those lie. Each is within a sphere whose radius is about 0.4 of its atom's shortest bond, so a change in that bond at the face changes the value by that alone.", "The slab's atoms weren't shaken in DFT, so any distortion that orders the orbitals at the face may have been missed. In our tests with a U on six faces whose ions have a choice of orbitals, shaking lowered two surface energies, by 12 and 23%.", "The slab is bare and stoichiometric. A learned potential (PET-OMat) chose its cut and starting positions, from which r²SCAN relaxed it, with its middle held. A reconstruction may have been missed.", "The remaining notes are on the crystal's structure and ground state.", "r²SCAN can choose the wrong magnetic order, or give one to a crystal that really has none."], "caution": "Some of these results are doubtful; see the notes after them.", "values": {"surface_energy_J_per_m2": 0.72, "ionisation_energy_eV": 4.55, "electron_affinity_eV": 2.79, "ionisation_energy_hse06_eV": 5.04, "electron_affinity_hse06_eV": 2.51, "gap_at_face_eV": 1.43, "empty_surface_states_below_conduction_bottom_eV": 0.34, "tensile_surface_stress_averaged_over_directions_N_per_m": 0.2, "outer_atoms_move_out_from_slab_middle_A": {"S": {"least": -0.09, "greatest": 0.22}}, "moment_within_spheres_of_topmost_atoms_μB": {"Mn": 4.22}, "their_moment_within_spheres_in_the_crystal_μB": {"Mn": 4.34}}, "structure": {"cell": {"a": 6.604, "b": 7.301, "c": 8.822, "alpha": 83.56, "beta": 74.3, "gamma": 89.86}, "sites": [["La", "2i", 0.2234, 0.426, 0.6722], ["La", "2i", 0.4421, 0.0899, 0.2523], ["Cu", "2i", 0.057, 0.8391, 0.5492], ["Cu", "2i", 0.1671, 0.4041, 0.0734], ["Cu", "2i", 0.2764, 0.7039, 0.1543], ["Mn", "1a", 0, 0, 0], ["S", "2i", 0.0293, 0.9142, 0.283], ["S", "2i", 0.1802, 0.4069, 0.3315], ["S", "2i", 0.1804, 0.6924, 0.9187], ["S", "2i", 0.372, 0.2056, 0.9258], ["S", "2i", 0.41, 0.7707, 0.4997]], "relaxed_in": "r²SCAN", "starting_structure": "a measured one from the Crystallography Open Database", "slab": {"atoms": 126, "thickness_A": 15.5, "surface_cell": {"a": 9.86, "b": 16.02, "gamma": 86.0}}}, "ground_state": {"method": "r²SCAN", "program": "dft", "energy_above_hull_meV_per_atom": 6, "magnetic_order": "antiferromagnetic"}, "notes_on_the_results": {"notes": ["Relaxing forms new Cu–S bonds of 2.46 Å in place of severed ones.", "It moves Cu atoms by up to 1.0 Å, so the values are of a face that has rearranged, and may no longer end as it was cut.", "The cut breaks 8.9 La–S (2.88 to 3.11 Å), 6.4 Cu–S (2.30 to 2.50 Å) and 1.3 Mn–S (2.56 Å) bonds per nm², besides 5.1 La–Cu (3.37 to 3.47 Å) and 0.6 Cu–Cu (2.59 Å) contacts, for the two new faces together.", "Another cut of this face gives 0.7 J/m².", "The remaining notes are on the crystal's structure and ground state.", "Without a U, the gap in r²SCAN of a compound with moments on an open d shell can be several times too narrow."]}, "run_times": {"this_property": ["The learned potential PET-OMat, first guess at the structure, which DFT may not use (42 atoms): 11 s on 4 vCPUs (AMD EPYC).", "The learned potential PET-OMat, screening and relaxations of candidate slabs, 4 runs: from 2.4 min (at most 96 atoms, 1 face) to 9.6 min (at most 180 atoms, 7 faces) on 16 vCPUs (AMD EPYC), summing to 22 min.", "r²SCAN relaxation in a fixed cell, 9 runs (spin-polarised, cell with vacuum): from 50 s (84 atoms, 4 k-points, 6 steps) to 5.8 min (126 atoms, 4 k-points, 7 steps) on 16 vCPUs, summing to 27 min.", "r²SCAN single point, 16 runs (spin-polarised): from 19 s (84 atoms, 1 k-point, cell with vacuum) to 7.4 min (126 atoms, 6 k-points, cell with vacuum) on 16 vCPUs, summing to 37 min.", "r²SCAN single point with band energies, 5 runs (spin-polarised): from 17 s (42 atoms, 18 k-points, bands at 1 k-point) to 18 min (126 atoms, 6 k-points, bands at 14 k-points, cell with vacuum) on 16 vCPUs, summing to 46 min.", "HSE06 single point with band energies (42 atoms, 8 k-points, bands at 3 k-points, spin-polarised): 84 s on 32 vCPUs (AMD EPYC).", "HSE06 single point, 4 runs (84 atoms, spin-polarised, cell with vacuum): from 4.2 min (1 k-point) to 13 min (4 k-points) on 16 vCPUs, summing to 33 min.", "Together these used 45 vCPU-hours.", "These runs were for 5 cuts of its faces together."]}}